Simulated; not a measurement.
{"formula": "Sr2IrBiN", "space_group": "P4/mmm", "property": "relaxed structure and formation energy", "method": {"name": "r²SCAN+rVV10", "program": "dft"}, "notes": ["A learned potential took the relaxation's first steps, and DFT finished it. No distortion of lower symmetry was looked for, except any that an order of spins or orbitals brings, so the crystal may be unstable against one.", "The values with spin–orbit coupling rest on a further run, with no atom moved. All the others leave it out.", "The hull is built from a list of measured and predicted phases of these elements, in the same method. Most of those were relaxed by a learned potential and then loosely by DFT, which in a few left the potential's cell as it was.", "In our tests the cohesive energies of 22 transition metals missed by 0.4 eV per atom on average, and a compound carries its elements' errors in proportion.", "Without spin–orbit coupling, which lowers free atoms of Tl, Pb, Bi and Po, the cohesive energy is too high.", "The states at the Fermi level are averaged over about 0.1 eV.", "Our list of phases has no other structure of this formula, so none was compared."], "values": {"formation_energy_eV_per_atom": -0.779, "energy_above_hull_meV_per_atom": 67, "cohesive_energy_eV_per_atom": 4.54, "band_gap_eV": 0.0, "states_at_fermi_level_per_eV_per_atom": 0.43, "unenhanced_sommerfeld_coefficient_mJ_per_K2_per_mol_of_atoms": 1.02, "density_g_per_cm3": 8.0, "volume_Å3_per_atom": 24.52, "magnetic_order": "none", "formation_energy_with_spin_orbit_eV_per_atom": -0.784, "band_gap_with_spin_orbit_eV": 0.0, "states_at_fermi_level_with_spin_orbit_per_eV_per_atom": 0.4, "dimensions_of_bonding": 3, "is_polar": false, "nearest_neighbours_Å": {"Ir–N": 1.86, "Sr–N": 2.87, "Sr–Bi": 3.42}, "neighbours": {"Sr": "2 N at 2.87 Å (180° apart), 4 Ir at 3.42 Å and 4 Bi at 3.42 Å", "Ir": "2 N at 1.86 Å (180° apart) and 8 Sr at 3.42 Å", "Bi": "8 Sr at 3.42 Å", "N": "2 Ir at 1.86 Å (180° apart) and 4 Sr at 2.87 Å [NIr₂Sr₄ octahedron, uneven bonds]"}, "shortest_distances_of_other_pairs_Å": {"Sr–Sr": 3.72, "Ir–Ir": 3.72, "Bi–Bi": 3.72}, "lowest_mixture_of_other_formulas": [{"formula": "SrIrN", "space_group": "P4_2/mmc", "share_of_atoms": 0.6, "formation_energy_eV_per_atom": -0.728, "structure_is_from": "OQMD"}, {"formula": "Sr11Bi10", "space_group": "I4/mmm", "share_of_atoms": 0.323, "formation_energy_eV_per_atom": -1.06, "structure_is_from": "the Materials Project"}, {"formula": "Sr2Bi3", "space_group": "Pnna", "share_of_atoms": 0.077, "formation_energy_eV_per_atom": -0.855, "structure_is_from": "the Materials Project"}], "energy_above_that_mixture_meV_per_atom": 67}, "structure": {"cell": {"a": 5.74, "c": 3.721}, "sites": [["Sr", "2e", 0, 0.5, 0.5], ["Ir", "1a", 0, 0, 0], ["Bi", "1c", 0.5, 0.5, 0], ["N", "1b", 0, 0, 0.5]], "relaxed_in": "r²SCAN+rVV10", "before_relaxation": {"source": "a calculated one from the Alexandria database", "space_group": "P4/mmm", "cell": {"a": 5.854, "c": 3.743}, "sites": [["Sr", "2e", 0, 0.5, 0.5], ["Ir", "1a", 0, 0, 0], ["Bi", "1c", 0.5, 0.5, 0], ["N", "1b", 0, 0, 0.5]]}}, "notes_on_the_results": {"notes": ["The formation energy is relative to fcc Sr (ferromagnetic in r²SCAN+rVV10, unlike the real metal; the moments lower that metal by about 8 meV per Sr atom), fcc Ir, rhombohedral Bi and N₂ molecules.", "No lower state came from starting with parallel or opposed spins."], "on_the_method": {"known_error": "On compounds with a large volume per atom in our tests, it missed measured formation enthalpies by 0.06 eV per atom and volumes by 1.7% on average. Its competing phases and elements may have used any of our builds. Put on one zero, their energies agreed within 0.13 meV per atom in nine of ten, but about one magnetic run in fifty ended in another state."}}, "run_times": {"relaxation_and_ground_state": ["The learned potential PET-MAD, first guess at the structure, which DFT may not use (5 atoms): 10 s on 4 vCPUs (AMD EPYC).", "r²SCAN+rVV10 single point, 11 runs: from 6 s (5 atoms, 250 k-points, light settings) to 16 s (10 atoms, 126 k-points, spin-polarised, light settings) on 4 vCPUs, summing to 1.9 min.", "r²SCAN+rVV10 single point (10 atoms, 160 k-points, spin-polarised, light settings): 10 s on 16 vCPUs (AMD EPYC).", "r²SCAN+rVV10 relaxation (5 atoms, 300 k-points, 5 steps): 17 s on 4 vCPUs (AMD EPYC).", "r²SCAN+rVV10 relaxation (5 atoms, 648 k-points, 4 steps): 9 s on 16 vCPUs (AMD EPYC).", "r²SCAN+rVV10 single point with band energies (5 atoms, 350 k-points, bands at 165 k-points): 11 s on 4 vCPUs (AMD EPYC).", "r²SCAN+rVV10 single point with density of states (5 atoms, 200 k-points, 1,600-point k-mesh for the density of states): 12 s on 4 vCPUs (Intel Xeon).", "r²SCAN+rVV10+SOC single point with density of states (5 atoms, 200 k-points, 1,600-point k-mesh for the density of states): 14 s on 16 vCPUs (AMD EPYC).", "Together these used 20 vCPU-minutes."]}}